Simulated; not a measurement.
{"material": "amorphous SiO₂/largely crystalline HfO₂ with an oxide layer of 75% Ge and 25% Po", "family": "dipole layers between amorphous silica and largely crystalline hafnia", "design": {"dopant": "Po", "codopant": "Ge", "share": 75}, "added_cations_1e14_per_cm2": {"Ge": 5.44, "Po": 1.81}, "method": "Learned potentials made this structure. NEP89 quenched the two films, and PET-MAD relaxed them, and then, with every mass set to 25 u, melted the middle of the stack at 5000 K, held it at 3200 K for 4.5 ps, cooled it to 1400 K in 9 ps and then to 100 K, and relaxed it. r²SCAN at 500 eV (PAW, Γ point, dipole correction) then relaxed it for up to 12 steps, towards 0.12 eV/Å. Atoms tagged 0 stayed where the potentials put them, and those tagged 2 moved as one body. The undoped stacks' and crystalline oxides' values were calculated beforehand in the DFT code, with the same PAW files. A threshold shift is the vacuum step of a blank, which is the same stack with a layer of HfO₂, less this stack's.", "check_against_measurements": "This method missed its check: for six elements, differences between mean shifts were 0.32 V off, where 0.25 was allowed and predicting no change gives 0.44. That supports a large change's direction, and not its size. The other quantities are unchecked. No measured shift was compared for Ge. No measured shift was compared for Po.", "limits": "There is no silicon channel, gate metal or fixed charge, and the layer was put at the interface by hand. The potentials have no explicit long-range electrostatics. PET-MAD's energies favour large dipoles more than r²SCAN's do, so it probably exaggerates differences between layers. The slab's free faces can set its gap. The melt's height is fixed by an assumed volume for each oxide, which the added thickness mostly repeats.", "note": "This is one small glass. Its step scatters from glass to glass by 0.6 to 1.2 V, depending on the layer, so only the mean of many is a prediction. A state's shares are as the DFT code divides it among the atoms, and another division would give other shares.", "zero_of_the_shifts": "The blank only adds HfO₂ to HfO₂, which should shift nothing, yet its vacuum step lies 0.26 ± 0.05 V from that of the stack with no layer, for an unknown cause. So the zero of these shifts is unsure by about that much, and those from the blank were mostly more negative than the measured ones.", "threshold_shift_of_all_cells_V": {"mean": -0.609, "standard_error": 0.074, "cells": 126, "mean_from_the_stack_with_no_layer": -0.348}, "r2SCAN": {"vacuum_step_hafnia_less_silica_eV": -1.917, "slab_gap_eV": 3.679, "highest_filled_state_shares": {"O": 0.96, "Si": 0.01, "Hf": 0.01, "Ge": 0.01, "Po": 0.01}, "lowest_empty_state_shares": {"O": 0.49, "Si": 0.01, "Hf": 0.04, "Ge": 0.07, "Po": 0.38}, "threshold_shift_V": 0.552, "largest_force_left_eV_per_angstrom": 0.069, "dopants": {"Ge": {"effective_coordination_number": 4.31, "oxygen_bond_angstrom": 1.79, "share_of_its_oxygens_on_Si": 0.29, "share_of_its_oxygens_on_Hf": 0.62}, "Po": {"effective_coordination_number": 3.84, "oxygen_bond_angstrom": 2.116, "share_of_its_oxygens_on_Si": 0.33, "share_of_its_oxygens_on_Hf": 0.67}}, "Si_O_Si_bridges": 41, "oxygens_on_one_Si": 14, "O_O_bonds": 0}, "structure_from_the_learned_potentials": {"cell_angstrom": [10.5, 10.5, 29.0], "elements": "O O O O O Si Si O Si Si Si Si O O O O O O Si O O O Si O Si Si O Si Si O O O O O O Si O O O O Si O O O O Si Si Si O O O Si Si Si O O O O O O O Si O O O Si O O Si Si O O Hf O O O Hf Hf O O O O Hf O O Hf O O Hf O Hf O O O Hf O O O O O Hf Hf O O O O O O O Hf O O O O O O O Hf Hf Hf Hf O O O O O Hf O O Hf Hf O O Hf Hf O O Hf Hf O Hf Hf O O Ge Ge Ge O Ge O O O O O O O O O Ge O O Po Ge O O O O Po", "tags": "000111011101001011000011101100111010001100010100101011000010011110001111122112112121112111222211122221122222211211121122211122222212112112111221111111111111111111111111", "positions_angstrom": [[0.65, 7.372, 8.521], [7.923, 1.244, 8.75], [8.606, 9.774, 5.736], [1.206, 1.426, 11.385], [5.288, 10.243, 12.055], [7.434, 7.223, 9.899], [7.054, 9.508, 6.179], [6.258, 8.281, 10.41], [8.39, 2.784, 9.118], [6.992, 9.359, 14.482], [3.577, 5.791, 7.111], [4.461, 0.589, 10.93], [9.646, 9.429, 8.044], [1.666, 3.479, 5.184], [8.803, 8.076, 10.08], [0.365, 2.667, 7.283], [1.762, 8.426, 12.594], [2.303, 6.623, 10.824], [6.63, 6.561, 6.914], [2.725, 1.775, 6.806], [2.504, 6.864, 6.512], [7.392, 6.573, 8.359], [2.439, 1.938, 12.311], [3.862, 1.995, 11.439], [9.192, 7.549, 15.587], [6.426, 0.661, 8.487], [5.517, 0.719, 9.764], [9.329, 4.816, 14.258], [10.016, 9.482, 6.476], [9.395, 3.806, 5.412], [9.859, 2.58, 9.811], [6.799, 8.473, 13.09], [7.526, 3.458, 10.33], [0.58, 0.2, 6.293], [7.815, 8.436, 15.545], [1.262, 1.297, 7.296], [8.175, 3.65, 7.725], [7.003, 2.709, 5.485], [7.249, 6.031, 10.955], [2.856, 8.397, 8.87], [0.353, 3.848, 6.136], [1.536, 0.612, 8.724], [5.041, 6.431, 7.203], [2.905, 0.838, 13.475], [3.737, 4.37, 6.366], [5.703, 8.651, 11.897], [5.783, 1.675, 5.795], [3.136, 2.977, 5.801], [9.08, 5.028, 12.643], [4.432, 2.27, 5.068], [9.402, 0.142, 10.6], [7.929, 3.869, 6.138], [2.184, 6.919, 9.243], [2.092, 9.744, 9.5], [6.676, 9.743, 7.752], [6.801, 7.912, 6.01], [5.627, 1.62, 7.429], [6.175, 0.134, 5.353], [4.349, 7.789, 12.164], [0.434, 5.36, 6.753], [0.163, 8.031, 6.059], [9.742, 9.33, 9.686], [0.779, 9.134, 10.186], [5.478, 9.688, 14.994], [2.341, 3.329, 16.41], [0.928, 6.899, 6.965], [2.892, 5.455, 8.543], [7.207, 5.324, 6.028], [10.1, 1.554, 11.083], [2.803, 7.239, 12.25], [2.142, 3.322, 13.005], [2.952, 6.135, 13.457], [2.344, 4.344, 14.706], [1.495, 0.045, 21.92], [10.24, 8.15, 23.93], [6.729, 6.413, 20.355], [8.394, 4.964, 19.548], [3.242, 1.461, 22.403], [5.64, 8.845, 19.087], [10.435, 4.089, 19.306], [6.744, 0.091, 23.874], [3.598, 0.892, 16.108], [10.24, 6.71, 22.406], [3.316, 6.396, 20.3], [9.4, 2.091, 12.432], [1.452, 5.31, 19.798], [4.991, 7.824, 22.116], [3.248, 9.242, 20.146], [8.604, 10.443, 19.809], [8.812, 6.043, 15.187], [4.992, 9.298, 23.505], [8.503, 5.296, 21.92], [3.242, 0.092, 23.876], [8.489, 7.822, 22.118], [3.284, 2.569, 17.888], [5.097, 6.526, 18.424], [3.218, 5.773, 16.014], [6.738, 8.15, 23.932], [4.991, 2.576, 22.113], [6.743, 5.34, 23.875], [4.992, 4.047, 23.503], [3.406, 7.832, 18.754], [7.836, 6.242, 18.133], [10.245, 5.341, 23.88], [3.242, 5.342, 23.878], [3.243, 8.152, 23.93], [8.503, 0.044, 21.92], [1.494, 5.294, 21.921], [10.244, 0.09, 23.878], [4.941, 0.058, 19.85], [10.214, 1.2, 20.218], [8.492, 2.573, 22.118], [2.312, 9.642, 17.938], [6.788, 0.86, 20.304], [3.287, 1.306, 20.267], [1.491, 7.823, 22.119], [8.406, 3.649, 17.949], [9.289, 1.513, 14.354], [3.24, 6.712, 22.405], [6.739, 6.711, 22.406], [1.492, 9.297, 23.505], [1.474, 1.647, 18.368], [4.988, 3.788, 17.966], [2.951, 4.051, 19.354], [4.997, 0.048, 21.919], [10.244, 2.9, 23.927], [8.492, 9.296, 23.505], [6.74, 2.902, 23.929], [1.495, 2.573, 22.116], [1.494, 4.046, 23.505], [1.63, 0.134, 19.719], [3.244, 2.901, 23.929], [5.033, 1.252, 18.247], [4.934, 4.968, 19.67], [6.741, 1.463, 22.404], [9.988, 6.525, 20.107], [8.326, 3.559, 14.64], [8.495, 4.046, 23.504], [10.012, 2.347, 18.019], [8.374, 1.098, 18.213], [6.637, 2.587, 17.953], [10.243, 1.46, 22.403], [4.993, 5.297, 21.919], [8.253, 8.536, 19.112], [10.106, 7.763, 18.759], [3.131, 9.713, 16.394], [0.978, 9.134, 13.983], [4.149, 8.32, 16.847], [6.743, 7.448, 18.881], [2.334, 8.91, 15.092], [6.422, 2.563, 15.933], [0.026, 9.313, 19.485], [10.058, 1.968, 16.144], [6.687, 3.838, 19.809], [3.209, 10.188, 10.54], [4.456, 3.408, 14.554], [7.765, 0.268, 14.293], [1.459, 6.996, 18.628], [6.316, 3.912, 14.678], [9.931, 7.739, 17.028], [6.06, 5.559, 15.266], [4.746, 1.246, 14.371], [7.647, 4.519, 11.742], [0.225, 0.169, 13.965], [6.41, 3.956, 12.863], [0.37, 4.566, 14.626], [10.234, 8.011, 14.444], [4.478, 6.911, 15.055]]}, "structure_after_r2SCAN": {"cell_angstrom": [10.5, 10.5, 29.0], "elements": "O O O O O Si Si O Si Si Si Si O O O O O O Si O O O Si O Si Si O Si Si O O O O O O Si O O O O Si O O O O Si Si Si O O O Si Si Si O O O O O O O Si O O O Si O O Si Si O O Hf O O O Hf Hf O O O O Hf O O Hf O O Hf O Hf O O O Hf O O O O O Hf Hf O O O O O O O Hf O O O O O O O Hf Hf Hf Hf O O O O O Hf O O Hf Hf O O Hf Hf O O Hf Hf O Hf Hf O O Ge Ge Ge O Ge O O O O O O O O O Ge O O Po Ge O O O O Po", "tags": "000111011101001011000011101100111010001100010100101011000010011110001111122112112121112111222211122221122222211211121122211122222212112112111221111111111111111111111111", "positions_angstrom": [[0.65, 7.372, 8.521], [7.923, 1.244, 8.75], [8.606, 9.774, 5.736], [1.139, 1.396, 11.315], [5.222, 10.17, 12.042], [7.384, 7.204, 9.896], [7.054, 9.508, 6.179], [6.156, 8.221, 10.378], [8.35, 2.788, 9.109], [6.809, 9.194, 14.435], [3.577, 5.791, 7.111], [4.437, 0.561, 10.913], [9.646, 9.429, 8.044], [1.666, 3.479, 5.184], [8.738, 8.081, 10.089], [0.365, 2.667, 7.283], [1.555, 8.226, 12.518], [2.23, 6.505, 10.788], [6.63, 6.561, 6.914], [2.725, 1.775, 6.806], [2.504, 6.864, 6.512], [7.392, 6.573, 8.359], [2.358, 1.876, 12.259], [3.828, 1.949, 11.463], [8.978, 7.374, 15.49], [6.426, 0.661, 8.487], [5.525, 0.708, 9.778], [9.156, 4.649, 14.208], [10.016, 9.482, 6.476], [9.395, 3.806, 5.412], [9.807, 2.612, 9.821], [6.644, 8.296, 13.055], [7.42, 3.421, 10.288], [0.58, 0.2, 6.293], [7.606, 8.27, 15.516], [1.262, 1.297, 7.296], [8.175, 3.65, 7.725], [7.003, 2.709, 5.485], [7.19, 6.01, 10.952], [2.844, 8.369, 8.905], [0.353, 3.848, 6.136], [1.536, 0.612, 8.724], [5.041, 6.431, 7.203], [2.748, 0.743, 13.406], [3.737, 4.37, 6.366], [5.576, 8.561, 11.856], [5.783, 1.675, 5.795], [3.136, 2.977, 5.801], [8.973, 4.873, 12.596], [4.432, 2.27, 5.068], [9.348, 0.131, 10.567], [7.929, 3.869, 6.138], [2.163, 6.886, 9.23], [2.058, 9.727, 9.493], [6.676, 9.743, 7.752], [6.801, 7.912, 6.01], [5.627, 1.62, 7.429], [6.175, 0.134, 5.353], [4.199, 7.745, 12.135], [0.434, 5.36, 6.753], [0.163, 8.031, 6.059], [9.704, 9.314, 9.677], [0.741, 9.134, 10.183], [5.295, 9.52, 14.928], [2.169, 3.077, 16.315], [0.928, 6.899, 6.965], [2.892, 5.455, 8.543], [7.207, 5.324, 6.028], [10.036, 1.539, 11.047], [2.686, 7.118, 12.215], [2.023, 3.256, 12.948], [2.866, 6.006, 13.411], [2.155, 4.19, 14.691], [1.25, -0.379, 21.745], [9.994, 7.726, 23.756], [6.492, 6.018, 20.178], [8.17, 4.587, 19.41], [2.997, 1.038, 22.229], [5.448, 8.461, 18.968], [10.216, 3.711, 19.166], [6.498, -0.332, 23.7], [3.344, 0.646, 16.022], [9.995, 6.286, 22.232], [3.089, 6.021, 20.115], [9.309, 2.032, 12.398], [1.229, 4.924, 19.636], [4.746, 7.401, 21.942], [3.013, 8.849, 19.955], [8.358, 10.053, 19.636], [8.578, 5.882, 15.08], [4.746, 8.874, 23.33], [8.257, 4.872, 21.746], [2.996, -0.332, 23.702], [8.243, 7.398, 21.944], [3.057, 2.2, 17.77], [4.883, 6.169, 18.232], [3.026, 5.618, 15.967], [6.492, 7.727, 23.758], [4.746, 2.152, 21.938], [6.498, 4.917, 23.701], [4.747, 3.624, 23.329], [3.159, 7.455, 18.568], [7.648, 5.86, 17.979], [9.999, 4.917, 23.706], [2.997, 4.919, 23.703], [2.997, 7.728, 23.756], [8.258, -0.379, 21.746], [1.249, 4.871, 21.746], [9.999, -0.334, 23.703], [4.714, -0.337, 19.683], [9.959, 0.819, 20.039], [8.247, 2.149, 21.943], [2.02, 9.284, 17.777], [6.549, 0.502, 20.124], [3.05, 0.907, 20.096], [1.246, 7.399, 21.945], [8.175, 3.261, 17.846], [9.116, 1.329, 14.251], [2.995, 6.288, 22.231], [6.494, 6.288, 22.232], [1.247, 8.874, 23.331], [1.246, 1.29, 18.225], [4.756, 3.41, 17.834], [2.727, 3.67, 19.245], [4.751, -0.375, 21.745], [9.998, 2.477, 23.753], [8.247, 8.872, 23.331], [6.495, 2.478, 23.755], [1.249, 2.149, 21.942], [1.249, 3.623, 23.33], [1.384, -0.245, 19.551], [2.999, 2.477, 23.755], [4.804, 0.865, 18.09], [4.701, 4.603, 19.499], [6.496, 1.039, 22.23], [9.76, 6.135, 19.965], [8.153, 3.385, 14.585], [8.25, 3.623, 23.33], [9.781, 1.979, 17.92], [8.14, 0.705, 18.037], [6.416, 2.208, 17.864], [9.998, 1.036, 22.229], [4.748, 4.874, 21.744], [8.036, 8.14, 18.97], [9.879, 7.396, 18.636], [2.914, 9.458, 16.287], [0.762, 8.959, 13.876], [3.971, 8.099, 16.729], [6.527, 7.06, 18.706], [2.14, 8.714, 14.952], [6.252, 2.297, 15.829], [-0.213, 8.927, 19.406], [9.892, 1.712, 16.033], [6.448, 3.464, 19.663], [3.179, 10.175, 10.527], [4.324, 3.205, 14.467], [7.583, 0.093, 14.202], [1.211, 6.63, 18.48], [6.172, 3.708, 14.614], [9.753, 7.504, 16.909], [5.88, 5.33, 15.256], [4.559, 1.074, 14.339], [7.517, 4.463, 11.7], [0.046, 0.004, 13.816], [6.266, 3.893, 12.803], [0.19, 4.434, 14.627], [9.987, 7.878, 14.339], [4.349, 6.674, 14.993]]}, "run_times": ["melt and quench of 2 cells with the learned potential PET-MAD, 64 runs (168 atoms): 3,401 to 5,595 s each on 4 vCPUs (AMD EPYC, Intel Xeon).", "r²SCAN relaxation, 128 runs (168 atoms): 415 to 2,333 s each on 16 vCPUs (AMD EPYC, Intel Xeon).", "HSE06 single point, 4 runs (168 atoms): 967 to 1,011 s each on 16 vCPUs (AMD EPYC)."]}